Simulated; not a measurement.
{"material": "amorphous Sb₂₂Ge₂₀Se₃₁Te₂₇", "nominal_atomic_percent": {"Ge": 20.0, "Sb": 22.0, "Se": 31.0, "Te": 27.0}, "how_its_cells_were_made": "A learned potential (a NEP) cooled 6 melts of about 100 atoms (starting temperature 1200 K) at 0.7 K/ps, under 0.3 GPa, and another, PET-MAD, annealed them. VASP, in r²SCAN+rVV10 without spin, then relaxed each glass's atoms and volume at 0 K. The melts were cooled under a load, which was chosen to bring six trial glasses near their measured densities. So fast a quench leaves more disorder than a real glass has, and the composition may really crystallise or unmix.", "cell": "Number 5 of 6. One cell's values scatter about the glass's.", "atoms_in_the_cell": {"Ge": 20, "Sb": 22, "Se": 31, "Te": 27}, "structure": {"method": "A learned potential's quench, last relaxed in r²SCAN+rVV10 by our DFT code.", "cubic_cell_side_angstrom": 14.68, "positions_angstrom": {"Ge": [[6.88, 12.58, 11.3], [13.24, 10.05, 7.77], [6.77, 9.47, 3.69], [7.24, 14.24, 7.43], [2.05, 10.04, 0.34], [5.68, 9.04, 11.53], [10.53, 3.72, 13.49], [3.53, 2.87, 12.02], [5.26, 7.99, 8.4], [6.14, 10.35, 0.33], [6.91, 2.54, 14.63], [11.92, 7.37, 12.6], [8.46, 3.23, 7.29], [9.16, 0.25, 13.3], [12.68, 8.58, 4.95], [3.92, 7.5, 12.64], [2.35, 4.02, 4.49], [5.08, 2.2, 8.85], [10.09, 13.58, 1.6], [3.05, 3.67, 1.1]], "Sb": [[14.26, 1.01, 9.87], [13.34, 10.58, 11.74], [2.62, 1.84, 7.76], [8.17, 7.34, 6.11], [4.96, 10.52, 7.53], [13.87, 5.99, 1.8], [5.53, 0.24, 0.65], [1.36, 13.0, 6.73], [4.43, 13.08, 3.83], [11.33, 5.12, 9.51], [10.47, 7.94, 1.74], [13.09, 11.23, 1.9], [14.37, 3.9, 12.87], [1.7, 9.23, 9.38], [7.44, 2.92, 3.7], [0.94, 0.64, 3.59], [2.21, 13.65, 13.17], [10.85, 0.51, 5.27], [14.15, 5.76, 6.05], [3.09, 7.75, 2.02], [10.64, 12.34, 8.3], [12.24, 12.97, 13.12]], "Se": [[9.98, 6.08, 12.77], [13.87, 10.73, 5.64], [11.02, 9.79, 3.49], [10.71, 12.66, 5.73], [6.39, 0.34, 9.6], [12.67, 3.94, 0.13], [10.1, 13.51, 11.62], [1.83, 12.81, 3.74], [10.89, 9.79, 7.85], [7.06, 7.89, 9.94], [2.48, 9.88, 7.01], [10.91, 0.75, 0.12], [0.03, 0.49, 6.17], [2.24, 9.28, 12.74], [6.18, 2.8, 6.77], [11.12, 9.27, 11.43], [7.78, 9.95, 5.78], [0.28, 11.77, 14.6], [13.84, 11.73, 9.36], [7.77, 13.51, 14.61], [11.43, 5.96, 3.07], [8.69, 4.8, 8.98], [14.23, 7.96, 8.39], [7.9, 2.09, 12.46], [7.79, 10.84, 2.04], [9.32, 4.0, 5.18], [3.3, 7.14, 9.62], [3.3, 1.86, 4.27], [11.01, 11.35, 0.24], [5.72, 6.59, 6.53], [5.22, 3.88, 10.48]], "Te": [[4.21, 5.26, 3.09], [7.62, 7.02, 3.32], [11.72, 2.81, 11.07], [9.69, 0.99, 7.96], [0.26, 8.15, 3.47], [4.74, 0.32, 12.52], [7.67, 10.23, 12.83], [2.36, 0.87, 0.65], [8.39, 0.26, 3.84], [7.86, 11.85, 8.78], [1.16, 3.36, 9.72], [4.19, 13.8, 6.58], [5.02, 4.27, 13.98], [14.46, 3.75, 3.92], [4.51, 11.25, 10.36], [5.46, 7.78, 0.37], [12.55, 3.77, 7.33], [2.07, 14.21, 9.43], [14.45, 0.6, 12.63], [2.24, 5.22, 6.78], [12.73, 13.92, 2.81], [13.02, 8.26, 0.16], [1.63, 5.6, 14.47], [13.95, 6.33, 11.38], [8.71, 3.88, 1.35], [4.22, 9.99, 3.78], [4.05, 12.01, 0.38]]}}, "density": {"method": "The volume that VASP's r²SCAN+rVV10 gave after the learned potential's quench.", "known_error": "It was about 4% under the measured density in 32 chalcogenide glasses and films.", "g_per_cm3": 5.26}, "thermal_conductivity": {"method": "Calculated by the harmonic theory of Allen and Feldman, in r²SCAN+rVV10 without spin, by our plane-wave PAW DFT code. That relaxed the cell's atoms again at its volume, to 0.003 eV/Å, and found its force constants by perturbation theory, at 300 eV and Γ. They were interpolated to 4×4×4 wavevectors. The long-ranged forces of the Born charges are left out in this cell, where the filled and empty levels at that k-point, which may be a defect's, lie within 0.5 eV, and the levels there are smeared by 0.05 eV. A mode's diffusivity sums its couplings to the others by the heat flux, and we gave that sum's delta function a Gaussian's standard deviation of 0.32 meV, which is four spacings of the lower half of the modes. The modes have Bose–Einstein statistics, and the structure is frozen at every temperature. Anharmonicity, the long free paths of sound waves, any electrons' heat and a film's interfaces are left out.", "known_error": "It usually reads low, and it failed its check on changes. For about 35 chalcogenide glasses and films at room temperature, it gave a median of about 0.75 of the measured value, and 0.6 to 1.15 for eight in ten. Most bulk selenides read about 0.7, as did Ge₂Sb₂Te₅, the best-measured film, while one laboratory's films and two Te-rich glasses mostly read high. It followed the changes among bulk Ge–Ga–Se glasses, but among like tellurides it did worse than assuming none. Other temperatures are unchecked, and many such glasses soften or crystallise below 600 K.", "at_300_k_w_per_m_k": 0.152, "along_x_y_and_z_at_300_k_w_per_m_k": [0.139, 0.139, 0.178], "by_temperature_w_per_m_k": {"100 K": 0.141, "150 K": 0.147, "200 K": 0.15, "250 K": 0.151, "300 K": 0.152, "400 K": 0.153, "500 K": 0.153, "600 K": 0.153}}, "run_times": ["r²SCAN+rVV10 relaxation, perturbation theory and Allen–Feldman sums in our DFT code (100 atoms): 1,201 s on 16 vCPUs (AMD EPYC)."]}